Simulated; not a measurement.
{"series": "Sharp joins with Al3Li(111)", "what_changes": "the other conductor, and with it the match of the lattices", "about": "These values are gathered from the members' own records, and the series may have further members that aren't given here. A pair of members is compared in the methods that have both. The methods disagree on it if two put it in opposite orders, each by more than any stated margin, and it's otherwise too close to tell if one is within that margin. Signs are counted likewise. A percentage is null where the mean size is within the margin. Agreement between methods doesn't show that they're right.", "quantities": [{"quantity": "the specific resistance at 300 K, in fΩ m²", "methods_and_checks": ["Landauer transmission at zero bias between perfect leads, by plane-wave DFT, with every method on one structure. The value is 1/G − (1/G₁ + 1/G₂)/2, where G₁ and G₂ are the ballistic conductances of the two leads alone. This method missed its lab check. On sharp joins of 27 pairs of elemental metals, the main method differed from the resistances measured in cold, mostly sputtered multilayers by a factor of 1.8 on average, with 16 too high, and several off by over threefold. A magnet counted by a quarter of the sum of its two spins' resistances. Without the 4 pairs that mix most in those samples the mean factor was 1.6. Where two pairs' measurements differ by over 75%, it ordered them rightly 83% of the time. Through a layer of h-BN it was many orders of magnitude under the one measurement, whose transferred sheet may not have been in clean contact. We found no usable measurement for a conducting liner, a residue or a compound's join."], "members": [{"member": "Cu(111)", "note": "19:4 cells of Cu:Al3Li, with their closest rows 23° apart and strains of up to 1.3%. Other forms, in r²SCAN: 0.457 (0.03 J/m² higher).", "r²SCAN": 0.475, "PBEsol": 0.447, "LAK": 0.504}, {"member": "Mo(110)", "note": "12:3 cells of Mo:Al3Li, with their closest rows 0° apart and strains of up to 2.5%.", "r²SCAN": 1.4, "PBEsol": 1.32, "LAK": 1.49}, {"member": "Ru(0001)", "note": "4:1 cells of Ru:Al3Li, with their closest rows 0° apart and strains of up to 2.3%. Other forms, in r²SCAN: 1.46 (0.01 J/m² higher).", "r²SCAN": 1.41, "PBEsol": 1.34, "LAK": 1.47}], "agreement": {"margin": 0.02, "all methods": {"on_each_member's_sign": {"agree": 3, "disagree": 0}, "on_each_pair's_order": {"agree": 2, "disagree": 0, "too_close_to_tell": 1}}, "PBEsol against r²SCAN": {"on_each_member's_sign": {"agree": 3, "disagree": 0}, "on_each_pair's_order": {"agree": 2, "disagree": 0, "too_close_to_tell": 1}, "mean_difference": -0.0593, "mean_absolute_difference_as_percent_of_the_mean_size": 5.4, "mean_absolute_difference_in_changes_between_members_as_percent_of_their_mean_size": 5.6}, "LAK against r²SCAN": {"on_each_member's_sign": {"agree": 3, "disagree": 0}, "on_each_pair's_order": {"agree": 2, "disagree": 0, "too_close_to_tell": 1}, "mean_difference": 0.0597, "mean_absolute_difference_as_percent_of_the_mean_size": 5.4, "mean_absolute_difference_in_changes_between_members_as_percent_of_their_mean_size": 6.5}}}, {"quantity": "the work of adhesion (the least, where several interfaces were parted), in J/m²", "methods_and_checks": ["Plane-wave DFT, at 0 K, with the other methods as single points. Works of adhesion missed our lab check, on 12 similar pairs, nearly all with Cu. Clean cells at 0 K differed from the measurements, most of which were made hot, by 99% of their size on average (10 too high)."], "members": [{"member": "Cu(111)", "note": "19:4 cells of Cu:Al3Li, with their closest rows 23° apart and strains of up to 1.3%.", "r²SCAN": 2.39, "PBEsol": 2.52, "RPBE": 1.83}, {"member": "Mo(110)", "note": "12:3 cells of Mo:Al3Li, with their closest rows 0° apart and strains of up to 2.5%.", "r²SCAN": 3.64, "PBEsol": 3.75, "RPBE": 3.1}, {"member": "Ru(0001)", "note": "4:1 cells of Ru:Al3Li, with their closest rows 0° apart and strains of up to 2.3%.", "r²SCAN": 4.36, "PBEsol": 4.51, "RPBE": 3.7}], "agreement": {"margin": 0.05, "all methods": {"on_each_member's_sign": {"agree": 3, "disagree": 0}, "on_each_pair's_order": {"agree": 3, "disagree": 0}}, "PBEsol against r²SCAN": {"on_each_member's_sign": {"agree": 3, "disagree": 0}, "on_each_pair's_order": {"agree": 3, "disagree": 0}, "mean_difference": 0.13, "mean_absolute_difference_as_percent_of_the_mean_size": 3.8, "mean_absolute_difference_in_changes_between_members_as_percent_of_their_mean_size": 2.0}, "RPBE against r²SCAN": {"on_each_member's_sign": {"agree": 3, "disagree": 0}, "on_each_pair's_order": {"agree": 3, "disagree": 0}, "mean_difference": -0.587, "mean_absolute_difference_as_percent_of_the_mean_size": 16.9, "mean_absolute_difference_in_changes_between_members_as_percent_of_their_mean_size": 6.1}}}]}